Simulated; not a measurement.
{"formula": "La9Sn3N2", "space_group": "P-3m1", "property": "a calculation that gave no result", "of": {"calculation": "magnetocrystalline anisotropy", "settings": {"functional": "r2SCAN", "self-consistent": false}}, "method": {"name": "magnetocrystalline anisotropy, for the crystal as relaxed in r²SCAN", "program": "dft"}, "notes": ["The remaining notes are on the crystal's structure and ground state.", "r²SCAN can give a metal moments that are too large, or that the real one lacks, and can choose the wrong order."], "structure": {"cell": {"a": 7.23, "c": 8.835}, "sites": [["La", "3e", 0.5, 0, 0], ["La", "6i", 0.1714, 0.8286, 0.331], ["Sn", "1a", 0, 0, 0], ["Sn", "2d", "1/3", "2/3", 0.6656], ["N", "2d", "1/3", "2/3", 0.1678]], "relaxed_in": "r²SCAN", "starting_structure": "a calculated one from the Alexandria database"}, "ground_state": {"method": "r²SCAN", "program": "dft", "energy_above_hull_meV_per_atom": 46, "magnetic_order": "ferromagnetic"}, "notes_on_the_results": {"notes": ["The anisotropy is not settled, since the spins' response to spin–orbit coupling could not be solved."]}, "run_times": {"this_calculation": ["r²SCAN single point with force-theorem magnetic anisotropy, stopped by an error, 3 runs (14 atoms, 5×5×5 k-mesh, spin-polarised): 2.0 to 4.1 min each on 16 vCPUs (Intel Xeon), summing to 8.7 min."]}}